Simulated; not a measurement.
{"title": "Co-reactant's ligand exchange, on hydroxylated monoclinic HfO₂(001), with 7.6 bridging OH per nm²: first AlMe₂Cl monomer binds at O–H and loses Me as CH₄; and in this step H₂O replaces the grafted group's Me with OH, releasing CH₄", "sort": "co-reactant's ligand exchange", "process": "Steps of this sort occur in a co-reactant's half-cycle of atomic layer deposition. These molecules and this surface are one of many combinations that were calculated for comparison, and need not be a working process.", "equation": "O–AlMeCl* + H₂O → O–AlCl(OH)* + CH₄", "notation": "A star marks what is bound to the surface. The atoms before a grafted atom count the surface's hydrogens that its ligands have taken, and it may be bonded to more. Me is methyl.", "surface": "hydroxylated monoclinic HfO₂(001), with 7.6 bridging OH per nm², carrying the product of O–H* + AlMe₂Cl → O–AlMeCl* + CH₄. Its Al atom is bonded to two O and one OH of the face's own", "molecules": ["AlMe₂Cl, chlorodimethylaluminium (DMAC)", "H₂O, water", "CH₄, methane"], "series": [{"series": "on several surfaces: first AlMe₂Cl monomer binds at X–H and loses Me as CH₄; and in this step H₂O replaces the grafted group's Me with OH, releasing CH₄", "what_changes": "the surface", "here": "hydroxylated monoclinic HfO₂(001), with 7.6 bridging OH per nm²"}, {"series": "on hydroxylated monoclinic HfO₂(001), with 7.6 bridging OH per nm²: first a precursor of Al binds at O–H and loses Me as CH₄; and in this step H₂O replaces the grafted group's Me with OH, releasing CH₄", "what_changes": "the rest of the precursor", "here": "AlMe₂Cl monomer"}], "method": {"slab": "The slab was cut from the bulk crystal, with 4 trilayers, of which the lowest is held. Water was split on it, at places that were sought with the learned potential PET-MAD and ranked in r²SCAN+rVV10. Its back has the same ending, which is held too. The cell has r²SCAN+rVV10's own lattice constants. For this record DFT relaxed all but the 36 held atoms of the slab's 125 (AlHf₃₂CH₁₈O₇₂Cl), in a periodic cell of 10.18 by 10.37 Å at 90° (1.06 nm²) that is 27.5 Å high. Any DFT that went into making the slab beforehand, as for its lattice constants, was done in our DFT code, another plane-wave PAW code.", "dft": "Plane-wave PAW DFT in VASP 6.6.1, with a cutoff of 500 eV, the Γ point alone, Gaussian smearing of 0.01 eV and a dipole correction. Each gas is one molecule in a box, at the same cutoff. The PAW datasets are VASP's Al, C_GW_new, Cl_h, H_GW, Hf_sv_GW and O_GW_new, whose projectors are applied in real space on slabs. Structures were converged on r²SCAN+rVV10's own forces, to 0.03 eV/Å unless a doubt says otherwise, by our optimiser, in which a learned potential only chooses the next point. Each energy is then a single point from a fresh start, with its total moment held at a whole number. Where a closed shell on a slab had orbitals that polarise easily, or a narrow gap, a start with opposed moments was tried too, and a triplet if that won, if the gap was narrow or, in r²SCAN+rVV10, if one atom had filled and empty levels close together. A molecule with a small gap was tried at other total moments. Other methods began from r²SCAN+rVV10's moments, and on a slab kept an open shell's total. The lowest state is given, and that search can miss a lower one. The values in HSE06-D3(BJ), rev-vdW-DF2 and RPBE are such single points on r²SCAN+rVV10's structures, and not those methods' own minima or saddles. RPBE has no dispersion term, so can put a state that dispersion binds, as it does a large adsorbed molecule, far too high. Short launches in RPBE start each run, seed its spins, and print the charges of r²SCAN+rVV10's orbitals, which they then hold still. Their energies and forces, of which VASP can warn, aren't used.", "search": "Paths were searched with the potential PET-MAD (PET-MAD-S 1.6, learned from r²SCAN without spin), with D3(BJ) added. From 2 choices of reacting atoms it relaxed 192 poses with the bonds half made, tried to climb from 16 of them to saddles, and drove the bonds from 20 other starts, and found 30 paths, repeats included. The choices were of these sorts: at the grafted Al, with the molecule's hydrogen going straight to the Me; at the grafted Al, with the molecule's proton passed on by an OH bonded to one Al and two Hf. A second learned potential made 133 further searches for saddles and relaxed 200 poses of the adsorbed gas. 6 of the lowest paths were then tried in DFT. The record gives one that runs downhill from the gas if there is one, and otherwise the lowest, preferring those without side reactions. Each saddle has a negative curvature in DFT, and was followed down on both sides. A lower path, or another reaction altogether, may exist. Any barrier between the gas and the path's start wasn't searched for in DFT.", "zero_point_terms": "They are harmonic, from the vibrations of 15 atoms at and around the reacting bonds, with all the others held. Each is for r²SCAN+rVV10's own states, and needn't suit a method whose value is between others. DFT's are from central differences of 0.03 Å, which soften the turning of an X–H, so that a free H₂'s or HF's reads up to about 200i cm⁻¹. "}, "known_errors": ["This sort of step missed our check against measurements. Against 4 measured apparent activation energies, of silanes with silica's OH and of water with Al–CH₃, with zero-point terms added, r²SCAN+rVV10 was off by 0.27 eV on average (31% of their mean size), and too low in 2. On the same structures the error was 0.26 eV (30%) in HSE06-D3(BJ), 0.28 eV (33%) in rev-vdW-DF2, 0.48 eV (56%) in RPBE. Of 5 differences over 0.3 eV between those cases, r²SCAN+rVV10 had the right sign in 3, and was off by 0.45 eV (55%) on average. One reference was measured in supercritical CO₂, and one is our slope through two measured rates. No barrier of a metal precursor, or on a nitride, was checked. As a rough test of energies, one molecule's ligand exchanges in r²SCAN+rVV10 released this share of a whole cycle's measured heat, which includes the film's condensation: 72% for Al₂O₃. These checks, and any counts of repeated searches, are from calculations in our DFT code, another code. On our DFT code's structures for 81 cases, VASP's barriers and energies differed from that code's by a mean 0.016 eV in r²SCAN+rVV10 (1.4% of their mean size), by 0.009 eV or less in HSE06-D3(BJ) and RPBE (under 1%), and by 0.031 eV in rev-vdW-DF2 (3%). In the 38 quickest of 64 cases that were repeated whole, r²SCAN+rVV10's values differed by a median 0.013 eV (1%). But three of those searches ended with another path or site, and had values up to fourfold, or 1.5 eV, apart.", "In 97 random steps of this kind, searched with one potential, a second search with twice the tries found a path more than 0.1 eV lower, or one with no barrier, in 16, where barriers averaged 0.9 eV. Three slower ones hadn't ended, and neither search can find a mechanism that wasn't among its routes.", "In our DFT code, a finer k-mesh moved barriers and reaction energies by under 0.01 eV on average (under 1%), and by 0.17 eV at most.", "Energies are electronic ones, extrapolated to no smearing, with no zero-point, thermal or entropy terms and no spin–orbit coupling. They hold for this slab and coverage, and the slab's size wasn't varied for this case."], "doubts": ["Some of these results are doubtful; see the notes after them."], "reacting_bonds": {"site_and_mechanism": "at the grafted Al, with the molecule's proton passed on by an OH bonded to one Al and two Hf", "bonds_to_form": ["Al120–O126", "H127–O115", "H118–C121"], "bonds_to_break": ["O126–H127", "O115–H118", "Al120–C121"]}, "outcome": "Three saddles were found on the path.", "values": [{"quantity": "barrier", "definition": "The energy of saddle 1 less that of the adsorbed complex. It's the path's largest rise from a minimum to a later saddle. The path itself starts 0.11 eV above the latter, and no barrier between those two was calculated.", "eV": {"r²SCAN+rVV10": 1.06, "HSE06-D3(BJ)": 1.12, "rev-vdW-DF2": 1.05, "RPBE": 1.03}, "agreement": "The slab's 3 methods with dispersion span 0.07 eV, or 7% of r²SCAN+rVV10's value.", "zero_point_term_to_add_eV": {"r²SCAN+rVV10": -0.12}}, {"quantity": "saddle's energy from the gas", "definition": "The energy of saddle 1 less that of the reactants apart. It's negative where the saddle lies below the gas's level.", "eV": {"r²SCAN+rVV10": -0.1, "HSE06-D3(BJ)": 0.1, "rev-vdW-DF2": 0.06, "RPBE": 0.69}, "agreement": "The slab's 3 methods with dispersion disagree on the sign, and span 0.20 eV. RPBE, without dispersion, has the opposite sign to r²SCAN+rVV10.", "zero_point_term_to_add_eV": {"r²SCAN+rVV10": 0.01}}, {"quantity": "reverse barrier", "definition": "The energy of saddle 1 less that of the path's end. It's the largest such rise on the way back from the path's end.", "eV": {"r²SCAN+rVV10": 1.79, "HSE06-D3(BJ)": 1.85, "rev-vdW-DF2": 1.78, "RPBE": 2.0}, "agreement": "The slab's 3 methods with dispersion span 0.07 eV, or 4% of r²SCAN+rVV10's value.", "zero_point_term_to_add_eV": {"r²SCAN+rVV10": -0.08}}, {"quantity": "adsorption energy", "definition": "The energy of the adsorbed complex less that of the reactants apart. It's negative where the gas binds, before it reacts. Only places near the reacting sites were searched.", "eV": {"r²SCAN+rVV10": -1.16, "HSE06-D3(BJ)": -1.02, "rev-vdW-DF2": -0.98, "RPBE": -0.34}, "agreement": "The slab's 3 methods with dispersion agree on the sign, and span 0.18 eV, or 16% of r²SCAN+rVV10's value. RPBE, without dispersion, has the same sign as r²SCAN+rVV10.", "zero_point_term_to_add_eV": {"r²SCAN+rVV10": 0.13}}, {"quantity": "reaction energy", "definition": "The energy of the products apart less that of the reactants apart. It's negative where the step releases energy. The surface after was relaxed from this path's end, and may not be in its lowest form.", "eV": {"r²SCAN+rVV10": -1.62, "HSE06-D3(BJ)": -1.47, "rev-vdW-DF2": -1.5, "RPBE": -1.49}, "agreement": "The slab's 3 methods with dispersion agree on the sign, and span 0.15 eV, or 9% of r²SCAN+rVV10's value. RPBE, without dispersion, has the same sign as r²SCAN+rVV10.", "zero_point_term_to_add_eV": {"r²SCAN+rVV10": 0.06}}, {"quantity": "reaction energy to the lowest product found", "definition": "The same equation's energy, to the lowest product of a separate search over sites and conformers, which a learned potential proposed and DFT relaxed. No path to that product was calculated. This case's series take this value. Its route or site, before it relaxed: with the Al set on two O of the face's, in a search over the places beside its anchor. In it O105 is bonded to Al120, Hf100 and Hf93; O115 is bonded to H127, Al120, Hf100 and Hf95; Al120 is bonded to O101, O105, O126, O115 and Cl125; O126 is bonded to H128, Al120 and Hf99; H127 is bonded to O115.", "eV": {"r²SCAN+rVV10": -2.05, "HSE06-D3(BJ)": -1.88, "rev-vdW-DF2": -1.89, "RPBE": -1.93}, "agreement": "The slab's 3 methods with dispersion agree on the sign, and span 0.17 eV, or 8% of r²SCAN+rVV10's value. RPBE, without dispersion, has the same sign as r²SCAN+rVV10."}, {"quantity": "reaction energy before anything leaves", "definition": "The energy of the path's end less that of the reactants apart.", "eV": {"r²SCAN+rVV10": -1.89, "HSE06-D3(BJ)": -1.75, "rev-vdW-DF2": -1.71, "RPBE": -1.3}, "agreement": "The slab's 3 methods with dispersion agree on the sign, and span 0.18 eV, or 10% of r²SCAN+rVV10's value. RPBE, without dispersion, has the same sign as r²SCAN+rVV10.", "zero_point_term_to_add_eV": {"r²SCAN+rVV10": 0.09}}, {"quantity": "desorption energy of what leaves", "definition": "The energy of the products apart less that of the path's end. It includes the surface's relaxation afterwards, and no barrier to it was searched for.", "eV": {"r²SCAN+rVV10": 0.27, "HSE06-D3(BJ)": 0.28, "rev-vdW-DF2": 0.21, "RPBE": -0.19}, "agreement": "The slab's 3 methods with dispersion agree on the sign, and span 0.07 eV, or 26% of r²SCAN+rVV10's value. RPBE, without dispersion, has the opposite sign to r²SCAN+rVV10.", "zero_point_term_to_add_eV": {"r²SCAN+rVV10": -0.03}}], "rate_constants": {"about": "log₁₀ of rates in s⁻¹ over one saddle at one site, by harmonic transition-state theory. Each takes its method's energies, and r²SCAN+rVV10's quantum vibrations of the atoms that the zero-point terms cover, with those under 50 cm⁻¹ raised to that. The spread is that of the methods with dispersion. It isn't the whole error, since tunnelling, other paths, anharmonic motion and the other atoms' entropy are left out. None is given where a barrier is too low for the theory, or from a molecule that the method binds by under 3kT. They haven't been checked against measurements, and aren't rates of growth or etching.", "tables": [{"of": "From the gas over saddle 1. It's for a free site and an ideal gas at 1 Torr, and holds while adsorbed molecules mostly desorb again. None is given where they would mostly fill the site.", "rates": [{"celsius": 200, "log10_per_second": {"r²SCAN+rVV10": null, "HSE06-D3(BJ)": 0.9, "rev-vdW-DF2": 1.2, "RPBE": -5.5}}, {"celsius": 300, "log10_per_second": {"r²SCAN+rVV10": 2.8, "HSE06-D3(BJ)": 1.0, "rev-vdW-DF2": 1.3, "RPBE": -4.2}, "spread_in_decades": 1.8}, {"celsius": 400, "log10_per_second": {"r²SCAN+rVV10": 2.7, "HSE06-D3(BJ)": 1.2, "rev-vdW-DF2": 1.4, "RPBE": -3.3}, "spread_in_decades": 1.5}]}, {"of": "From the adsorbed complex over saddle 1. The molecule can desorb instead, so this doesn't rank gases by how readily they react.", "rates": [{"celsius": 100, "log10_per_second": {"r²SCAN+rVV10": 0.0, "HSE06-D3(BJ)": -0.9, "rev-vdW-DF2": 0.2, "RPBE": 0.4}, "spread_in_decades": 1.1}, {"celsius": 200, "log10_per_second": {"r²SCAN+rVV10": 2.7, "HSE06-D3(BJ)": 2.0, "rev-vdW-DF2": 2.8, "RPBE": 3.0}, "spread_in_decades": 0.8}, {"celsius": 300, "log10_per_second": {"r²SCAN+rVV10": 4.5, "HSE06-D3(BJ)": 3.9, "rev-vdW-DF2": 4.6, "RPBE": 4.7}, "spread_in_decades": 0.7}, {"celsius": 400, "log10_per_second": {"r²SCAN+rVV10": 5.7, "HSE06-D3(BJ)": 5.2, "rev-vdW-DF2": 5.8, "RPBE": 5.9}, "spread_in_decades": 0.6}]}, {"of": "Backwards from the path's end over saddle 1. The molecule can desorb instead, so this doesn't rank gases by how readily they react.", "rates": [{"celsius": 100, "log10_per_second": {"r²SCAN+rVV10": -11.8, "HSE06-D3(BJ)": -12.6, "rev-vdW-DF2": -11.6, "RPBE": null}, "spread_in_decades": 1.0}, {"celsius": 200, "log10_per_second": {"r²SCAN+rVV10": -7.0, "HSE06-D3(BJ)": -7.6, "rev-vdW-DF2": -6.9, "RPBE": null}, "spread_in_decades": 0.7}, {"celsius": 300, "log10_per_second": {"r²SCAN+rVV10": -3.9, "HSE06-D3(BJ)": -4.4, "rev-vdW-DF2": -3.8, "RPBE": null}, "spread_in_decades": 0.6}, {"celsius": 400, "log10_per_second": {"r²SCAN+rVV10": -1.7, "HSE06-D3(BJ)": -2.1, "rev-vdW-DF2": -1.6, "RPBE": null}, "spread_in_decades": 0.5}]}]}, "notes": ["Where two minima follow each other on the path, the saddle between them wasn't located. They can differ in conformation or in bonding.", "HSE06-D3(BJ)'s exact exchange is on VASP's coarser grid (PRECFOCK = Fast). "], "states": {"about": "All of these are r²SCAN+rVV10's, unless a key names another method. An atom's number is its place in the cell, and a bonded neighbour is any atom within about 1.3 times the sum of the covalent radii, which at a saddle can be a mere contact. Energies count from the surface before the step, with any arriving gas far away. An imaginary wavenumber is from DFT's curvature along a direction that the optimiser's model gave, so its size is roughly a lower limit. Stiff vibrations are the harmonic ones above 1300 cm⁻¹, of the atoms around the reacting bonds alone. A slab's gap and edges are those of the whole thin slab at its k-points, surface states and underside included, so they aren't the material's own. Where a molecule has no bound empty level, its LUMO is a state of its box. The dipole is the whole cell's, and is positive where its positive end is on top. Bader's charges are from VASP's smooth valence density, in basins that critic2 found, and in tests lay up to 0.23 e from those of our DFT code (about 6% of Si's, and 10% of H's). ", "in_order": [{"state": "the surface before the step", "is": "a minimum", "lengths_Å": {"H118–C121": 2.92, "O115–H118": 0.96, "Al120–C121": 1.96}, "stiff_vibrations_per_cm": [1436, 1445, 2998, 3069, 3079, 3786], "bonded_neighbours_Å": {"O115": "H118 0.96, Al120 1.97, Hf100 2.17, Hf95 2.31", "H118": "O115 0.96", "Al120": "O101 1.82, O105 1.83, O115 1.97, C121 1.96, Cl125 2.37", "C121": "H124 1.10, H122 1.10, H123 1.10, Al120 1.96"}, "bader_charges_e": {"O115": -1.42, "H118": 0.68, "Al120": 2.42, "C121": -0.65}, "gap_eV": {"r²SCAN+rVV10": 4.09, "HSE06-D3(BJ)": 5.11}, "band_edges_from_the_vacuum_eV": {"r²SCAN+rVV10": {"highest_filled": -6.81, "lowest_empty": -2.73}, "HSE06-D3(BJ)": {"highest_filled": -7.44, "lowest_empty": -2.34}}, "dipole_e_Å": -0.24}, {"state": "the arriving gas", "is": "a molecule of H₂O", "lengths_Å": {"O126–H127": 0.96}, "stiff_vibrations_per_cm": [1629, 3778, 3882], "bonded_neighbours_Å": {"O126": "H127 0.96, H128 0.96", "H127": "O126 0.96"}, "bader_charges_e": {"O126": -1.25, "H127": 0.62}, "homo_lumo_gap_eV": {"r²SCAN+rVV10": 7.19, "HSE06-D3(BJ)": 7.95}}, {"state": "the adsorbed complex", "is": "a minimum off the path, the lowest that was found with the gas whole, which may lie at another site", "energy_eV": -1.16, "lengths_Å": {"O126–H127": 0.98, "O126–Hf100": 2.33, "H128–Hf100": 2.72}, "bonded_neighbours_Å": {"Hf100": "O89 2.01, O105 2.06, O87 2.09, O104 2.10, O115 2.20, O82 2.21, O126 2.33", "O126": "H128 0.97, H127 0.98, Hf100 2.33", "H127": "O126 0.98", "H128": "O126 0.97"}, "bader_charges_e": {"Hf100": 2.65, "O126": -1.33, "H127": 0.68, "H128": 0.67, "sum over the atoms from the gas": 0.03}, "gap_eV": {"r²SCAN+rVV10": 4.12, "HSE06-D3(BJ)": 5.14}, "dipole_e_Å": -0.12, "other_bonds_since_the_reactants": "Hf100–O126 formed"}, {"state": "the path's start", "is": "a minimum", "energy_eV": -1.05, "lengths_Å": {"Al120–O126": 4.34, "H127–O115": 3.55, "H118–C121": 2.93, "O126–H127": 0.99, "O115–H118": 0.96, "Al120–C121": 1.96}, "other_bonds_since_the_reactants": "Hf98–O126 formed"}, {"state": "saddle 1", "is": "a saddle", "energy_eV": -0.1, "lengths_Å": {"Al120–O126": 4.38, "H127–O115": 3.61, "H118–C121": 1.4, "O126–H127": 0.99, "O115–H118": 1.25, "Al120–C121": 2.13}, "angles_deg": {"H127–O126–Al120": 64, "C121–Al120–O126": 71, "O126–H127–O115": 131, "H118–O115–H127": 71, "O115–H118–C121": 160, "Al120–C121–H118": 57}, "imaginary_wavenumber_per_cm": 1196, "bonded_neighbours_Å": {"O115": "H118 1.25, Al120 1.95, Hf100 2.11, Hf95 2.21", "H118": "O115 1.25, C121 1.40, Al120 1.79", "Al120": "O101 1.77, O105 1.78, O115 1.95, H118 1.79, C121 2.13, Cl125 2.24", "C121": "H123 1.09, H124 1.09, H122 1.10, H118 1.40, Al120 2.13", "O126": "H128 0.96, H127 0.99, Hf98 2.39", "H127": "O126 0.99"}, "bader_charges_e": {"O115": -1.38, "H118": 0.44, "Al120": 2.45, "C121": -0.56, "O126": -1.3, "H127": 0.68}, "gap_eV": {"r²SCAN+rVV10": 4.72, "HSE06-D3(BJ)": 5.85}, "dipole_e_Å": 0.25, "other_bonds_since_the_reactants": "Hf98–O126 formed"}, {"state": "intermediate 1", "is": "a minimum", "energy_eV": -1.38, "lengths_Å": {"Al120–O126": 4.37, "H127–O115": 3.67, "H118–C121": 1.09, "O126–H127": 0.98, "O115–H118": 2.95, "Al120–C121": 4.15}, "bonded_neighbours_Å": {"O115": "Al120 1.76, Hf100 2.09, Hf95 2.18", "H118": "C121 1.09", "Al120": "O115 1.76, O101 1.76, O105 1.77, Cl125 2.10", "C121": "H124 1.09, H123 1.09, H118 1.09, H122 1.09", "O126": "H128 0.96, H127 0.98, Hf98 2.37", "H127": "O126 0.98"}, "bader_charges_e": {"O115": -1.43, "H118": 0.06, "Al120": 2.44, "C121": -0.01, "O126": -1.32, "H127": 0.69}, "gap_eV": {"r²SCAN+rVV10": 4.76, "HSE06-D3(BJ)": 5.89}, "dipole_e_Å": -0.05, "other_bonds_since_the_reactants": "Hf98–O126 formed, and Hf99–Cl125 parted"}, {"state": "saddle 2", "is": "a saddle", "energy_eV": -0.97, "lengths_Å": {"Al120–O126": 2.6, "H127–O115": 2.64, "H118–C121": 1.09, "O126–H127": 0.98, "O115–H118": 2.58, "Al120–C121": 4.08}, "angles_deg": {"H127–O126–Al120": 107, "C121–Al120–O126": 55, "O126–H127–O115": 91, "H118–O115–H127": 59, "O115–H118–C121": 138, "Al120–C121–H118": 55}, "bonded_neighbours_Å": {"O115": "Al120 1.76, Hf100 2.07, Hf95 2.18", "H118": "C121 1.09", "Al120": "O115 1.76, O101 1.76, O105 1.81, Cl125 2.12", "C121": "H124 1.09, H118 1.09, H122 1.09, H123 1.09", "O126": "H128 0.96, H127 0.98", "H127": "O126 0.98"}, "bader_charges_e": {"O115": -1.42, "H118": 0.04, "Al120": 2.46, "C121": 0.07, "O126": -1.34, "H127": 0.66}, "gap_eV": {"r²SCAN+rVV10": 4.76, "HSE06-D3(BJ)": 5.9}, "dipole_e_Å": -0.09, "other_bonds_since_the_reactants": "Hf99–Cl125 parted"}, {"state": "intermediate 2", "is": "a minimum", "energy_eV": -1.44, "lengths_Å": {"Al120–O126": 1.92, "H127–O115": 2.27, "H118–C121": 1.09, "O126–H127": 0.97, "O115–H118": 2.39, "Al120–C121": 4.72}, "bonded_neighbours_Å": {"O115": "Al120 1.82, Hf100 2.06, Hf95 2.16", "H118": "C121 1.09", "Al120": "O101 1.77, O105 1.78, O115 1.82, O126 1.92, Cl125 2.27", "C121": "H123 1.09, H122 1.09, H118 1.09, H124 1.09", "O126": "H128 0.96, H127 0.97, Al120 1.92", "H127": "O126 0.97"}, "bader_charges_e": {"O115": -1.42, "H118": -0.02, "Al120": 2.48, "C121": 0.05, "O126": -1.34, "H127": 0.69}, "gap_eV": {"r²SCAN+rVV10": 4.76, "HSE06-D3(BJ)": 5.89}, "dipole_e_Å": 0.44}, {"state": "intermediate 3", "is": "a minimum", "energy_eV": -1.39, "lengths_Å": {"Al120–O126": 1.92, "H127–O115": 2.32, "H118–C121": 1.09, "O126–H127": 0.97, "O115–H118": 3.02, "Al120–C121": 3.94}}, {"state": "saddle 3", "is": "a saddle", "energy_eV": -1.2, "lengths_Å": {"Al120–O126": 1.85, "H127–O115": 1.3, "H118–C121": 1.09, "O126–H127": 1.15, "O115–H118": 3.0, "Al120–C121": 3.96}, "angles_deg": {"H127–O126–Al120": 78, "C121–Al120–O126": 65, "O126–H127–O115": 136, "H118–O115–H127": 61, "O115–H118–C121": 133, "Al120–C121–H118": 61}, "imaginary_wavenumber_per_cm": 864, "bonded_neighbours_Å": {"O115": "Al120 1.95, Hf100 2.09, Hf95 2.21", "H118": "C121 1.09", "Al120": "O101 1.77, O105 1.78, O126 1.85, O115 1.95, H127 1.97, Cl125 2.23", "C121": "H122 1.09, H123 1.09, H124 1.09, H118 1.09", "O126": "H128 0.96, H127 1.15, Al120 1.85", "H127": "O126 1.15, Al120 1.97"}, "bader_charges_e": {"O115": -1.4, "H118": 0.01, "Al120": 2.48, "C121": 0.08, "O126": -1.38, "H127": 0.65}, "gap_eV": {"r²SCAN+rVV10": 4.74, "HSE06-D3(BJ)": 5.87}, "dipole_e_Å": 0.2}, {"state": "the path's end", "is": "a minimum", "energy_eV": -1.89, "lengths_Å": {"Al120–O126": 1.72, "H127–O115": 0.96, "H118–C121": 1.09, "O126–H127": 2.51, "O115–H118": 3.16, "Al120–C121": 3.97}, "bonded_neighbours_Å": {"O115": "H127 0.96, Al120 1.94, Hf100 2.18, Hf95 2.31", "H118": "C121 1.09", "Al120": "O126 1.72, O101 1.81, O105 1.82, O115 1.94, Cl125 2.33", "C121": "H122 1.09, H123 1.09, H118 1.09, H124 1.09", "O126": "H128 0.96, Al120 1.72", "H127": "O115 0.96"}, "bader_charges_e": {"O115": -1.42, "H118": 0.02, "Al120": 2.48, "C121": 0.0, "O126": -1.45, "H127": 0.69}, "gap_eV": {"r²SCAN+rVV10": 4.54, "HSE06-D3(BJ)": 5.66}, "dipole_e_Å": -0.15}, {"state": "the surface after the step", "is": "a minimum", "lengths_Å": {"Al120–O126": 1.72, "H127–O115": 0.96, "O126–H127": 2.48}, "stiff_vibrations_per_cm": [3778, 3881], "bonded_neighbours_Å": {"O115": "H127 0.96, Al120 1.94, Hf100 2.17, Hf95 2.31", "Al120": "O126 1.72, O101 1.81, O105 1.82, O115 1.94, Cl125 2.33", "O126": "H128 0.96, Al120 1.72", "H127": "O115 0.96"}, "bader_charges_e": {"O115": -1.43, "Al120": 2.48, "O126": -1.44, "H127": 0.7}, "gap_eV": {"r²SCAN+rVV10": 4.53, "HSE06-D3(BJ)": 5.66}, "band_edges_from_the_vacuum_eV": {"r²SCAN+rVV10": {"highest_filled": -7.22, "lowest_empty": -2.69}, "HSE06-D3(BJ)": {"highest_filled": -7.97, "lowest_empty": -2.32}}, "dipole_e_Å": -0.22}, {"state": "the leaving gas", "is": "a molecule of CH₄", "lengths_Å": {"H118–C121": 1.09}, "bonded_neighbours_Å": {"H118": "C121 1.09", "C121": "H124 1.09, H122 1.09, H118 1.09, H123 1.09"}, "bader_charges_e": {"H118": 0.01, "C121": 0.01}, "homo_lumo_gap_eV": {"r²SCAN+rVV10": 9.67, "HSE06-D3(BJ)": 10.15}}]}, "structures": {"about": "Positions in Å of the reacting groups and the atoms that hold them, with the vacuum along +z. The slab is periodic in its plane, so two bonded atoms may be printed a cell apart. The minima and saddles are r²SCAN+rVV10's.", "the path's start": "Hf95 6.68 2.79 15.48; Hf98 3.74 0.23 15.88; Hf100 8.93 5.37 15.68; O101 5.58 4.27 16.41; O105 7.51 6.35 16.75; O115 8.01 3.92 17.01; H118 8.45 3.26 17.55; Al120 6.58 5.09 17.69; C121 6.80 4.58 19.58; H122 7.58 3.84 19.78; H123 5.86 4.19 19.98; H124 7.03 5.46 20.19; Cl125 4.76 6.53 18.17; O126 4.86 1.10 17.79; H127 5.84 1.19 17.67; H128 4.67 0.80 18.69", "saddle 1": "Hf95 6.73 2.78 15.48; Hf98 3.73 0.25 15.86; Hf100 8.90 5.34 15.70; O101 5.51 4.28 16.34; O105 7.49 6.43 16.76; O115 7.94 3.93 16.93; H118 7.69 3.94 18.16; Al120 6.52 5.14 17.51; C121 7.09 4.29 19.37; H122 7.84 3.58 19.76; H123 6.12 3.90 19.67; H124 7.28 5.23 19.90; Cl125 4.83 6.34 18.35; O126 4.76 1.14 17.84; H127 5.74 1.18 17.74; H128 4.56 0.66 18.65", "saddle 2": "Hf95 6.74 2.80 15.52; Hf98 3.74 0.21 15.78; Hf100 8.87 5.34 15.74; O101 5.49 4.41 16.27; O105 7.42 6.44 16.77; O115 7.91 3.98 16.95; H118 9.00 2.81 18.98; Al120 6.59 5.01 17.51; C121 8.87 2.79 20.06; H122 8.41 1.85 20.37; H123 8.24 3.63 20.36; H124 9.85 2.88 20.54; Cl125 5.71 5.72 19.30; O126 5.91 2.70 18.49; H127 6.64 2.08 18.27; H128 5.92 2.82 19.44", "saddle 3": "Hf95 6.74 2.77 15.53; Hf98 3.74 0.20 15.77; Hf100 8.88 5.36 15.73; O101 5.49 4.28 16.34; O105 7.44 6.45 16.77; O115 7.93 3.96 16.97; H118 9.81 5.45 18.76; Al120 6.48 5.15 17.52; C121 9.86 6.49 19.10; H122 10.46 6.53 20.00; H123 8.85 6.87 19.30; H124 10.34 7.10 18.33; Cl125 4.79 6.32 18.37; O126 7.04 4.27 19.04; H127 7.78 3.87 18.26; H128 7.38 4.66 19.86", "the path's end": "Hf95 6.70 2.76 15.53; Hf98 3.73 0.18 15.77; Hf100 8.90 5.39 15.72; O101 5.57 4.28 16.40; O105 7.44 6.38 16.75; O115 7.97 3.95 17.05; H118 10.03 5.76 18.63; Al120 6.54 5.11 17.68; C121 9.91 6.79 18.96; H122 10.62 6.98 19.76; H123 8.89 6.93 19.32; H124 10.13 7.47 18.14; Cl125 4.72 6.44 18.23; O126 6.89 4.61 19.29; H127 8.37 3.36 17.70; H128 6.35 4.93 20.01"}, "notes_on_the_results": {"doubts": ["In the adsorbed complex, from which the barrier counts, the gas is bonded to Hf100 and not to the reacting site. By the saddle that hold has given way to Hf98–O126, and the value includes that change."]}, "run_times": ["search for the lowest product with the learned potential PET-MAD and D3(BJ), 2 runs (128 to 130 atoms): 272 to 545 s each on 16 vCPUs (AMD EPYC, Intel Xeon).", "first guesses at the step's saddles with the learned potential PET-MAD and D3(BJ), 2 runs (128 to 130 atoms): 313 to 490 s each on 16 vCPUs (AMD EPYC, Intel Xeon).", "relaxations with a learned potential, and not DFT, 3 runs (123 to 128 atoms): 27 to 37 s each on one shared H100.", "checks of the proposed structures with the learned potential PET-MAD and D3(BJ), 3 runs (128 to 130 atoms): 56 to 503 s each on 8 vCPUs (AMD EPYC, Intel Xeon).", "r²SCAN+rVV10 relaxation in VASP, with the learned potential PET-MAD choosing the steps, 13 runs (120 to 128 atoms): 458 to 1,025 s each on 32 vCPUs (AMD EPYC, Intel Xeon).", "r²SCAN+rVV10 single point in VASP, after a rough start in RPBE, 21 runs (120 to 128 atoms): 274 to 898 s each on 32 vCPUs (AMD EPYC, Intel Xeon).", "r²SCAN+rVV10 relaxation of a molecule in VASP, with the learned potential PET-MAD choosing the steps, 4 runs (3 to 10 atoms): 65 to 507 s each on 8 vCPUs (AMD EPYC, Intel Xeon).", "r²SCAN+rVV10 single point of a molecule in VASP, after a rough start in RPBE, 4 runs (3 to 10 atoms): 86 to 121 s each on 8 vCPUs (AMD EPYC, Intel Xeon).", "relaxations with the learned potential PET-MAD and D3(BJ), 2 runs (123 to 125 atoms): 126 to 222 s each on 16 vCPUs (AMD EPYC, Intel Xeon).", "search for the step's paths with the learned potential PET-MAD and D3(BJ) (128 atoms): 6,392 s on 16 vCPUs (Intel Xeon).", "searches for saddles and their ends with a learned potential, and not DFT, 3 runs (128 atoms): 12 to 248 s each on one shared H100.", "turning groups about their bonds, with no energies: 2 s on 4 vCPUs (AMD EPYC).", "r²SCAN+rVV10 search for saddles and their ends in VASP, with the learned potential PET-MAD choosing the steps (128 atoms): 12,979 s on 32 vCPUs (AMD EPYC).", "rev-vdW-DF2 single point in VASP, after a rough start in RPBE, 10 runs (123 to 128 atoms): 201 to 591 s each on 16 vCPUs (AMD EPYC, Intel Xeon).", "RPBE single point in VASP, after a rough start in RPBE, 10 runs (123 to 128 atoms): 231 to 450 s each on 16 vCPUs (AMD EPYC, Intel Xeon).", "HSE06-D3(BJ) single point in VASP, after a rough start in RPBE, 10 runs (123 to 128 atoms): 837 to 2,986 s each on 32 vCPUs (AMD EPYC, Intel Xeon).", "rev-vdW-DF2 single point of a molecule in VASP, after a rough start in RPBE, 2 runs (3 to 5 atoms): 31 to 45 s each on 8 vCPUs (AMD EPYC).", "RPBE single point of a molecule in VASP, after a rough start in RPBE, 2 runs (3 to 5 atoms): 17 to 27 s each on 8 vCPUs (AMD EPYC).", "HSE06-D3(BJ) single point of a molecule in VASP, after a rough start in RPBE, 2 runs (3 to 5 atoms): 24 to 25 s each on 8 vCPUs (AMD EPYC).", "r²SCAN+rVV10 force constants by finite differences in VASP, 9 runs (123 to 128 atoms): 5,538 to 10,174 s each on 32 vCPUs (AMD EPYC).", "r²SCAN+rVV10 force constants by finite differences in VASP, 2 runs (3 to 5 atoms): 363 to 713 s each on 8 vCPUs (AMD EPYC)."]}